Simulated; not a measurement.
{"formula": "Rb3Sm2HoTe6", "space_group": "C2/m", "property": "effective masses", "method": {"name": "r²SCAN+rVV10 without spin–orbit coupling or phonons, as the bare bands' conductivity masses, averaged over each edge's carriers at 300 K", "program": "Our DFT code and BoltzTraP2 26.3.1", "known_error": "We have no test with 4f electrons in the core, and in our tests against HSE06 with spin–orbit coupling, r²SCAN's mean masses were 8% off for the electrons of 12 semiconductors and 13% off for the holes of nine, which were mostly too light."}, "notes": ["A carrier's mass is the harmonic mean over directions.", "The distance to the next band is the least at one k-point, among the states within 0.1 eV of the edge.", "Spin–orbit coupling on its heavy atoms can change the masses markedly.", "Real 4f levels, which are left out, can lie within the gap, and then take the place of a band edge.", "Coordinates of k are in the reciprocal axes of the conventional cell.", "The remaining notes are on the crystal's structure and ground state.", "Sm and Ho are calculated as trivalent, with their 4f electrons held in the core, so those moments and levels are left out. Their PAW files are pslibrary's, regenerated with an added f projector that was set by agreement with VASP.", "Sm's empty 4f level may really lie below the conduction band, and narrow the gap.", "The ground state leaves out spin–orbit coupling, which may narrow its gap.", "The gap in r²SCAN+rVV10 is typically 20 to 30% too narrow, by our tests."], "structure": {"cell": {"a": 7.835, "b": 13.571, "c": 8.835, "beta": 107.2}, "sites": [["Rb", "2a", 0, 0, 0], ["Rb", "4g", 0, 0.3314, 0], ["Sm", "4h", 0, 0.1664, 0.5], ["Ho", "2d", 0, 0.5, 0.5], ["Te", "4i", 0.2407, 0, 0.7045], ["Te", "8j", 0.2316, 0.3362, 0.7036]], "relaxed_in": "r²SCAN+rVV10", "starting_structure": "a calculated one from the Alexandria database"}, "values": {"electron_mass_mₑ": 0.49, "electron_masses_by_direction_mₑ": {"along a": 0.42, "along b": 0.42, "normal to the ab plane": 0.72}, "electron_density_of_states_mass_mₑ": 1.3, "effective_density_of_conduction_states_at_300_K_per_cm3": 3.8e+19, "conduction_bottom_at": "zone-boundary point k = (0, 1, 0)", "distance_to_the_next_conduction_band_eV": 0.22, "hole_mass_mₑ": 0.53, "hole_masses_by_direction_mₑ": {"along a": 0.38, "along b": 0.38, "normal to the ab plane": 2.4}, "hole_density_of_states_mass_mₑ": 1.0, "effective_density_of_valence_states_at_300_K_per_cm3": 2.7e+19, "valence_top_at": "Γ", "distance_to_the_next_valence_band_eV": 0.0}, "ground_state": {"method": "r²SCAN+rVV10", "program": "our DFT code", "energy_above_hull_meV_per_atom": 1, "magnetic_order_without_4f_moments": "none"}, "repeats": [{"of": "a calculation of effective masses", "report": ["Carrier masses, on the structure that our DFT code relaxed, by BoltzTraP2 on VASP's bands in r²SCAN+rVV10 without spin–orbit coupling, whose gap is 1.55 eV. They are averaged over the carriers in all of a band edge's valleys at 300 K, with one relaxation time. Below, k is in the reciprocal axes of the conventional cell.", "Electrons, whose edge lies at the zone-boundary point k = (0, 1, 0): 0.42 mₑ along a, 0.42 along b and 0.72 normal to the ab plane, with a harmonic mean of 0.49. Their density-of-states mass, with all bands and valleys, is 1.33 mₑ. At the edge's own wavevector, the next band lies 1.05 eV higher. Among the states within 0.1 eV of the edge, that vertical distance falls to about 0.22 eV.", "Holes, whose edge lies at Γ: 0.38 mₑ along a, 0.38 along b and 2.43 normal to the ab plane, with a harmonic mean of 0.53. Their density-of-states mass, with all bands and valleys, is 1.04 mₑ. Two bands meet at the edge, to within 5 meV.", "Each run chooses its own uniform k-mesh, which here has 120 points, so part of any difference from another run may be the mesh's.", "The f projector that our DFT code uses for Sm and Ho was set by agreement with VASP, so the two codes aren't wholly independent here."], "run_times": {"this_calculation": ["BoltzTraP2, band interpolation and Boltzmann transport (12 atoms, 6 bands, 794 irreducible k-points): 16 s on 4 vCPUs (AMD EPYC)."]}}], "notes_on_the_results": {"notes": ["Two bands meet at the valence top, to within 5 meV."]}, "run_times": {"this_property": ["Our DFT code, r²SCAN+rVV10 single point with band energies, 6 runs (12 atoms, 3×3×3 k-mesh): from 12 s (bands at 39 k-points) to 47 s (bands at 256 k-points) on 16 vCPUs (Intel Xeon), summing to 3.3 min.", "BoltzTraP2, band interpolation and Boltzmann transport (12 atoms, 6 bands, 794 irreducible k-points): 29 s on 4 vCPUs (AMD EPYC).", "Together these used 54 vCPU-minutes."]}}